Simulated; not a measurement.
{"material": "A free film of rutile (P4₂/mnm) TiO2 with (110) faces, 4 layers of cations thick, at +2% biaxial strain, bare", "series": ["A free film of rutile (P4₂/mnm) TiO2 with (110) faces, 4 layers of cations thick, bare. What changes is the strain.", "A free film of a compound in the phase rutile (P4₂/mnm) with (110) faces, 4 layers of cations thick, at +2% biaxial strain, bare. What changes is the compound."], "method": "Plane-wave PAW DFT in VASP 6.6.1, with static nuclei and a 600 eV cutoff, on a neutral periodic film of Ti8O16 with 14 Å of vacuum and a dipole correction. It was cut from the crystal's r²SCAN+rVV10 structure (indexed on a cell of 4.584, 4.584 and 2.951 Å at 90.0°, 90.0° and 90.0°), with a face of 3.010 × 6.612 Å at 90.0°. Energies are on a 4×1 k-mesh that is shifted off Γ. Levels are on a 4×2 one with Γ, which can miss a band's edge, and so are HSE06's energies, as differences from r²SCAN+rVV10's. One-shot HSE06 is HSE06's energy and levels on r²SCAN+rVV10's orbitals, without self-consistency. There is no vibrational energy, substrate or electrode. The learned potential PET-MAD, with an electrostatic term of ours, relaxed 149 arrangements of a face on 1 cut between the layers of cations, with the inside held, and then 10 whole films. With its steps, r²SCAN+rVV10 relaxed 1 structure. No larger cell was searched, and no other phase unless the film fell into it. Every atom was free, with no symmetry. The other functionals' values are single points on that structure and on its crystal's. By our own marks, a film keeps its phase if at most a twentieth of its middle layers' bonds break, as few are new, and as vectors they lie within 0.35 Å of the crystal's on average. A bond that moves by over 1.2 Å counts as broken.", "known_errors": ["r²SCAN+rVV10's bare surface energies, as means over Wulff shapes, against 17 measured on oxides, nearly all by calorimetry on powders: 28% off on average (our mark is 25%), and 7 are too large in size; the changes between them are 79% off (mark 50%), and 37 of 49 go the right way. This missed our marks. The measurements disagree too: monoclinic ZrO2 has 3.45 J/m² by its heat of solution (Radha et al., 2009), and 1.93 by that of adsorbing water (Drazin and Castro, 2015).", "r²SCAN+rVV10's shifts of the outer atoms, against 18 from diffraction on TiO2, Al2O3, MgO and ZnO: 64% off on average (our mark is 40%), and 12 are too large in size; 16 of 18 have the right sign. This missed our marks.", "The crystals' ionisation energies in HSE06, one-shot or self-consistent, against 9 from photoemission on oxides and GaN: 7% off on average (our mark is 10%), and 3 are too large in size; the changes between them are 71% off (mark 50%), and 24 of 27 go the right way. This missed our marks.", "A search with twice the effort, from another seed, found a lower form, by over 0.02 J/m², in 0 of 40 bare films that keep their phase. The largest gain was 0.00 J/m², or 0% of their mean surface energy.", "The records give the forms so found, but a film with no such start may have missed as much.", "In PBEsol, Quantum ESPRESSO's energies for each area differ from VASP's by 1.1% on average, in 82 of our bare films.", "On average over the 83 of our bare TiO2 films that had both, one-shot HSE06 differs from self-consistent HSE06 by 1.2% in the energy for each area, -0.04 eV (-0.4%) in the ionisation energy and +0.40 eV (+10.1%) in the gap.", "All these functionals put the anatase, brookite and α-PbO₂-type crystals under rutile, but calorimetry has the first two 27 and 7 meV per cation over it (Ranade et al., 2002), so comparisons of TiO2's phases are biased against rutile."], "thickness_at_the_crystal's_density_nm": 1.29, "r²SCAN+rVV10_phase": "Of the 30 bonds that its middle has as cut, it has broken 0, and it has made 0 new. As vectors they lie 0.21 Å from the crystal's. The coordination there is 5.3. So it keeps its phase.", "energies": {"about": "The film's energy over that of its crystal under the same strain, for the area of its two faces, so it's their mean.", "surface_energy_J_per_m2": {"r²SCAN+rVV10": 0.844, "r²SCAN": 0.62, "PBEsol": 0.539, "LDA": 0.755, "one-shot HSE06": 0.471, "HSE06": 0.489, "spread_as_percent_of_the_main_value": 44}, "the_compound's_usual_phase": "rutile (P4₂/mnm)", "the_film's_energy_over_that_phase's_crystal_meV_per_cation": {"r²SCAN+rVV10": 310.2, "r²SCAN": 232.0, "PBEsol": 217.6, "LDA": 322.2, "one-shot HSE06": 204.0, "HSE06": 208.4}, "its_own_crystal's_part_of_that_meV_per_cation": {"r²SCAN+rVV10": 48.1, "r²SCAN": 39.5, "PBEsol": 50.3, "LDA": 87.8, "one-shot HSE06": 57.7, "HSE06": 56.5}}, "r²SCAN+rVV10_stress": {"about": "The film's stress beyond its crystal's, as the mean of its two faces. It's positive where a face would shrink, and x is along the cell's first axis.", "surface_stress_N_per_m": {"xx": 0.54, "yy": -0.65, "xy": 0.01}, "the_crystal's_own_GPa": {"xx": 11.43, "yy": 11.9, "xy": -0.03}}, "levels_eV": {"the_top's_vacuum_over_the_bottom's": {"r²SCAN+rVV10": 0.0, "r²SCAN": 0.0, "PBEsol": 0.0, "LDA": 0.0, "HSE06": 0.0}, "about_the_edges": "Against the vacuum beside each face. The film's own edges are its last filled and first empty levels, wherever in the film they lie. The crystal's edges are those of the bulk, placed by the mean potential at the middle layers' cations, so they leave out surface states and confinement.", "the_film's_own_edges": {"r²SCAN+rVV10": {"top": {"ionisation_energy": 7.59, "electron_affinity": 4.97}, "bottom": {"ionisation_energy": 7.59, "electron_affinity": 4.96}, "gap": 2.63}, "one-shot HSE06": {"top": {"ionisation_energy": 8.29, "electron_affinity": 4.08}, "bottom": {"ionisation_energy": 8.29, "electron_affinity": 4.08}, "gap": 4.21}, "HSE06": {"top": {"ionisation_energy": 8.34, "electron_affinity": 4.54}, "bottom": {"ionisation_energy": 8.34, "electron_affinity": 4.54}, "gap": 3.8}}, "the_crystal's_edges": {"r²SCAN+rVV10": {"top": {"ionisation_energy": 7.21, "electron_affinity": 5.08}, "bottom": {"ionisation_energy": 7.21, "electron_affinity": 5.08}, "gap": 2.13}, "one-shot HSE06": {"top": {"ionisation_energy": 7.9, "electron_affinity": 4.18}, "bottom": {"ionisation_energy": 7.9, "electron_affinity": 4.17}, "gap": 3.73}, "HSE06": {"top": {"ionisation_energy": 7.93, "electron_affinity": 4.64}, "bottom": {"ionisation_energy": 7.92, "electron_affinity": 4.64}, "gap": 3.28}}}, "r²SCAN+rVV10_structure": {"about": "Coordinations are Hoppe's effective ones, with their weighted bond lengths. An anion's charge is Bader's, with its hydrogens'. A face's anions are those down to 1.2 Å under its outer layer of cations.", "space_group_within_0.05_A": "Pmc2_1", "its_cut_leaves_two_like_faces": true, "the_crystal": {"coordination": 6.0, "bond_A": 1.975, "bader_charge_e": 2.37, "anions": ["4 O on 3 cations at 1.98 Å, -1.19 e"]}, "layers_of_cations_from_the_top": {"coordination": [4.9, 5.3, 5.3, 4.9], "bond_A": [1.932, 1.943, 1.943, 1.932], "bader_charge_e": [2.31, 2.34, 2.34, 2.31]}, "spacings_between_them_A": [3.237, 3.286, 3.237], "their_changes_from_the_crystal's_percent": [0.6, 2.1, 0.6], "each_face's_anions_and_any_foreign_ones_inside": {"top": ["1 O on 2 cations at 1.82 Å, -1.03 e", "2 O on 3 cations at 2.01 Å, -1.21 e"], "bottom": ["1 O on 2 cations at 1.82 Å, -1.03 e", "2 O on 3 cations at 2.01 Å, -1.21 e"]}, "cell_A": [[3.01, 0.0, 0.0], [0.0, 6.612, 0.0], [0.0, 0.0, 26.3]], "fractional_positions": {"O": "0.0017 0.9975 0.7330; 0.5015 0.6851 0.6896; 0.5016 0.3102 0.6893; 0.0014 0.9979 0.6376; 0.0011 0.4985 0.6094; 0.5011 0.1918 0.5623; 0.5010 0.8009 0.5616; 0.0009 0.4997 0.5136; 0.0009 0.9988 0.4864; 0.5008 0.3000 0.4385; 0.5008 0.6910 0.4375; 0.0007 0.9976 0.3906; 0.0008 0.4961 0.3624; 0.5007 0.8084 0.3108; 0.5006 0.1833 0.3104; 0.0005 0.4956 0.2670", "Ti": "0.5018 0.9945 0.6938; 0.0012 0.4959 0.6773; 0.0012 0.0128 0.5690; 0.5009 0.5197 0.5559; 0.5008 0.0187 0.4441; 0.0008 0.5118 0.4310; 0.0003 0.9942 0.3227; 0.5003 0.4928 0.3062"}}, "run_times": ["a crystal's r²SCAN+rVV10 relaxation in VASP, with steps from PET-MAD, 3 runs (6 atoms): 218 to 370 s each on 8 vCPUs (AMD EPYC, Intel Xeon).", "a search of the faces with the learned potential PET-MAD, 2 runs (24 atoms): 92 to 111 s each on 16 vCPUs (AMD EPYC, Intel Xeon).", "a film's r²SCAN+rVV10 relaxation in VASP, with steps from PET-MAD (24 atoms): 586 s on 16 vCPUs (AMD EPYC).", "a film's single points in VASP, in r²SCAN+rVV10, r²SCAN, PBEsol and the LDA, with Bader's charges by critic2 (24 atoms): 347 s on 16 vCPUs (AMD EPYC).", "a film's one-shot HSE06 single point in VASP, after one in r²SCAN+rVV10 (24 atoms): 313 s on 16 vCPUs (Intel Xeon).", "a film's HSE06 single point in VASP, after one in r²SCAN+rVV10 (24 atoms): 3,556 s on 16 vCPUs (AMD EPYC).", "a crystal's single points in VASP, in r²SCAN+rVV10, r²SCAN, PBEsol and the LDA, with Bader's charges by critic2, 3 runs (6 atoms): 99 to 170 s each on 8 vCPUs (AMD EPYC, Intel Xeon).", "a crystal's one-shot HSE06 single point in VASP, after one in r²SCAN+rVV10, 3 runs (6 atoms): 99 to 351 s each on 8 vCPUs (AMD EPYC, Intel Xeon).", "a crystal's HSE06 single point in VASP, after one in r²SCAN+rVV10, 2 runs (6 atoms): 1,236 to 1,303 s each on 16 vCPUs (AMD EPYC).", "a crystal's HSE06 single point in VASP, after one in r²SCAN+rVV10 (6 atoms): 2,179 s on 32 vCPUs (AMD EPYC).", "a crystal's r²SCAN+rVV10 relaxation in VASP, with steps from PET-MAD, 2 runs (12 to 24 atoms): 394 to 976 s each on 16 vCPUs (AMD EPYC, Intel Xeon)."]}